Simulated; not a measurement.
{"formula": "Cs2Cu2IrO6", "space_group": "R-3m", "property": "relaxed structure and formation energy", "method": {"name": "r²SCAN", "program": "dft", "known_error": "On oxides and halides in our tests, it missed measured formation enthalpies by 0.07 eV per atom and volumes by 1% on average. Its competing phases and elements may have used any of our builds. Put on one zero, their energies agreed within 0.13 meV per atom in nine of ten, but about one magnetic run in fifty ended in another state."}, "notes": ["A learned potential took the relaxation's first steps, and DFT finished it. No distortion of lower symmetry was looked for, except any that an order of spins or orbitals brings, so the crystal may be unstable against one.", "The values with spin–orbit coupling rest on a further run, with no atom moved and the spins started along c. All the others leave it out.", "The hull is built from a list of measured and predicted phases of these elements, in the same method. Most of those were relaxed by a learned potential and then loosely by DFT, which in a few left the potential's cell as it was.", "In our tests the cohesive energies of 22 transition metals missed by 0.4 eV per atom on average, and a compound carries its elements' errors in proportion.", "The states at the Fermi level are averaged over about 0.1 eV.", "The formation energy is relative to bcc Cs, fcc Cu, fcc Ir and O₂ molecules.", "Our list of phases has no other structure of this formula, so none was compared.", "Without a U, r²SCAN can turn an insulating oxide or halide with moments into a metal.", "r²SCAN can give a metal moments that are too large, or that the real one lacks, and can choose the wrong order."], "caution": "Some of these results are doubtful; see the notes after them.", "structure": {"cell": {"a": 5.806, "c": 18.631}, "sites": [["Cs", "6c", 0, 0, 0.2114], ["Cu", "6c", 0, 0, 0.3847], ["Ir", "3a", 0, 0, 0], ["O", "18h", 0.1535, 0.8465, 0.0611]], "relaxed_in": "r²SCAN", "before_relaxation": {"source": "a calculated one from the Alexandria database", "space_group": "R-3m", "cell": {"a": 5.872, "c": 18.97}, "sites": [["Cs", "6c", 0, 0, 0.2116], ["Cu", "6c", 0, 0, 0.3841], ["Ir", "3a", 0, 0, 0], ["O", "18h", 0.1534, 0.8466, 0.0611]]}}, "values": {"formation_energy_eV_per_atom": -1.015, "energy_above_hull_meV_per_atom": 76, "cohesive_energy_eV_per_atom": 4.04, "band_gap_eV": 0.0, "states_at_fermi_level_per_eV_per_atom": 0.38, "unenhanced_sommerfeld_coefficient_mJ_per_K2_per_mol_of_atoms": 0.91, "density_g_per_cm3": 6.24, "volume_Å3_per_atom": 16.48, "magnetic_order": "antiferromagnetic", "kind_of_order_is_decided_in_this_method": false, "net_moment_μB_per_formula_unit": 0.0, "formation_energy_with_spin_orbit_eV_per_atom": -1.023, "band_gap_with_spin_orbit_eV": 0.0, "states_at_fermi_level_with_spin_orbit_per_eV_per_atom": 0.47, "dimensions_of_bonding": 3, "is_polar": false, "nearest_neighbours_Å": {"Cu–O": 1.82, "Ir–O": 1.92, "Cs–O": 3.12}, "neighbours": {"Cs": "9 O (6 at 3.12 and 3 at 3.20 Å) [3 more O at 3.86 Å]", "Cu": "3 O at 1.82 Å [CuO₃ trigonal plane]", "Ir": "6 O at 1.92 Å [IrO₆ octahedron]", "O": "1 Cu at 1.82 Å, 1 Ir at 1.92 Å (Cu–O–Ir 138°) and 3 Cs (2 at 3.12 and 1 at 3.20 Å)"}, "shortest_distances_of_other_pairs_Å": {"Cs–Cu": 3.23, "Cu–Ir": 3.49, "Cs–Cs": 3.74, "Cu–Cu": 3.86, "Cs–Ir": 3.94}, "lowest_mixture_of_other_formulas": [{"formula": "CsIrO3", "space_group": "P6_3/mmc", "share_of_atoms": 0.455, "formation_energy_eV_per_atom": -1.178, "structure_is_from": "Alexandria"}, {"formula": "CsCuO2", "space_group": "Cmcm", "share_of_atoms": 0.364, "formation_energy_eV_per_atom": -1.142, "structure_is_from": "the Materials Project"}, {"formula": "CuO", "space_group": "C2/c", "share_of_atoms": 0.182, "formation_energy_eV_per_atom": -0.771, "structure_is_from": "the Materials Project"}], "energy_above_that_mixture_meV_per_atom": 76}, "notes_on_the_results": {"notes": ["Through its 3 O, Cu shares corners with 3 Ir. Through its 6 O, Ir shares corners with 6 Cu. That count leaves out Cs.", "The magnetic order is undecided, since the lowest states are too close to rank with confidence."]}, "run_times": {"relaxation_and_ground_state": ["The learned potential PET-MAD, first guess at the structure, which DFT may not use (11 atoms): 9 s on 4 vCPUs (AMD EPYC).", "r²SCAN single point, 13 runs: from 5 s (11 atoms, 100 k-points, light settings) to 21 s (11 atoms, 108 k-points, spin-polarised, light settings) on 4 vCPUs, summing to 2.8 min.", "r²SCAN single point, 3 runs (spin-polarised): from 14 s (22 atoms, 64 k-points, light settings) to 26 s (11 atoms, 675 k-points) on 16 vCPUs (Intel Xeon), summing to 58 s.", "r²SCAN relaxation, 3 runs (11 atoms, 245 k-points, spin-polarised, 5 steps): 13 to 17 s each on 16 vCPUs (Intel Xeon), summing to 47 s.", "r²SCAN single point with band energies (11 atoms, 675 k-points, bands at 165 k-points, spin-polarised): 37 s on 16 vCPUs (Intel Xeon).", "r²SCAN single point with density of states (11 atoms, 100 k-points, 800-point k-mesh for the density of states, spin-polarised): 24 s on 16 vCPUs (Intel Xeon).", "r²SCAN+SOC single point with density of states (11 atoms, 100 k-points, 800-point k-mesh for the density of states): 38 s on 16 vCPUs (Intel Xeon).", "Together these used 66 vCPU-minutes."]}}